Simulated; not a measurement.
{"formula": "NaCl3", "space_group": "Pnma", "property": "Seebeck coefficient against doping and temperature", "of": {"carriers": "holes"}, "method": {"name": "Boltzmann equation at a constant relaxation time, on HSE06's bands with spin–orbit coupling", "program": "The DFT code and BoltzTraP2 26.3.1", "known_error": "In our only tests with gaps over 1 eV in r²SCAN, on three oxides and TiCoSb, whose gaps reach 2.2 eV, it fell short of all 14 measured coefficients, typically by a third. Our tests had bands that were fitted to HSE06's levels at fewer k-points. Our checks add no k-points between the lines that a note describes, so a value can occasionally be off by several times what they show, above all where many bands cross near an edge, as in a supercell."}, "notes": ["Each mass is that of one parabolic band with as many holes and the same conductivity or Seebeck coefficient.", "The values without an axis are for grains of all orientations side by side.", "While one sign of carrier conducts, the coefficient depends on how the relaxation time changes with energy, and not on its length. The second set of values has scattering in proportion to the density of states, which in doped crystals missed measurements by more, nearly always falling short, and sometimes had the wrong sign.", "Doping only moves the Fermi level in the static crystal's bands, which is crude at 10²¹ per cm³. Phonon drag and polarons are left out, and whether the crystal can be so doped or so heated isn't calculated.", "The remaining notes are on the crystal's structure and ground state.", "DFT overbinds the Cl₃⁻ ion. In our test of the free ion, Cl⁻ and Cl₂ bind by 1.07 eV in CCSD(T), but by 1.50 in r²SCAN and 1.29 in HSE06. So a crystal that holds it can seem more stable than it is, by about that difference for each ion. In our tests on three salts of Br₃⁻ and I₃⁻, which are measured from the solid halogens, r²SCAN and HSE06 differed by under 0.1 eV, against 0.6 to 0.7 for those of F₃⁻.", "The gap of a halide in r²SCAN is typically 25 to 35% too narrow, by our tests."], "caution": "Some of these results are doubtful; see the notes after them.", "values": {"net_doping_per_cm3": [1e+18, 1e+19, 1e+20, 1e+21], "seebeck_coefficient_microvolt_per_K": {"300 K": [758, 560, 363, 178], "600 K": [854, 656, 458, 264], "900 K": [899, 700, 502, 305]}, "seebeck_coefficient_with_scattering_by_density_of_states_microvolt_per_K": {"300 K": [693, 494, 296, 108], "600 K": [801, 603, 405, 215], "900 K": [864, 666, 468, 274]}, "seebeck_coefficient_by_axis_microvolt_per_K": {"a": {"300 K": [757, 559, 362, 174], "600 K": [841, 642, 444, 249], "900 K": [882, 684, 486, 289]}, "b": {"300 K": [740, 542, 345, 163], "600 K": [843, 644, 446, 254], "900 K": [889, 690, 492, 296]}, "c": {"300 K": [822, 623, 426, 234], "600 K": [923, 725, 527, 331], "900 K": [951, 753, 554, 356]}}, "conductivity_over_relaxation_time_1e18_per_ohm_m_s": {"300 K": [0.004, 0.04, 0.4, 3.4], "600 K": [0.0024, 0.024, 0.24, 2.3], "900 K": [0.0019, 0.019, 0.19, 1.9]}, "conductivity_over_relaxation_time_by_axis_1e18_per_ohm_m_s": {"a": {"300 K": [0.0073, 0.073, 0.72, 6.2], "600 K": [0.0042, 0.042, 0.42, 3.9], "900 K": [0.0031, 0.031, 0.31, 3.0]}, "b": {"300 K": [0.0037, 0.037, 0.36, 2.9], "600 K": [0.002, 0.02, 0.2, 1.8], "900 K": [0.0015, 0.015, 0.15, 1.4]}, "c": {"300 K": [0.0011, 0.011, 0.11, 1.1], "600 K": [0.0012, 0.012, 0.12, 1.2], "900 K": [0.0012, 0.012, 0.12, 1.2]}}, "fermi_level_below_the_valence_band_top_eV": {"300 K": [-0.17, -0.11, -0.05, 0.01], "600 K": [-0.41, -0.29, -0.17, -0.05], "900 K": [-0.66, -0.48, -0.3, -0.12]}, "conductivity_mass_in_electron_masses": {"300 K": [7.0, 7.0, 7.1, 8.3], "600 K": [12, 12, 12, 12], "900 K": [14, 14, 15, 15]}, "seebeck_mass_in_electron_masses": {"300 K": [7.7, 7.7, 7.8, 7.9], "600 K": [8.2, 8.2, 8.2, 8.2], "900 K": [7.7, 7.7, 7.7, 7.6]}, "highest_power_factor_over_relaxation_time_1e10_W_per_m_K2_s": {"300 K": 11, "600 K": 16, "900 K": 18}, "doping_at_that_power_factor_per_cm3": {"300 K": 1e+21, "600 K": 1e+21, "900 K": 1e+21}, "seebeck_coefficient_at_that_power_factor_microvolt_per_K": {"300 K": 178, "600 K": 264, "900 K": 305}, "gap_of_these_bands_eV": 3.95}, "structure": {"cell": {"a": 8.424, "b": 5.596, "c": 8.096}, "sites": [["Na", "4c", 0.1832, 0.25, 0.0594], ["Cl", "4c", 0.1219, 0.25, 0.552], ["Cl", "4c", 0.3592, 0.25, 0.363], ["Cl", "4c", 0.417, 0.25, 0.7919]], "relaxed_in": "r²SCAN", "starting_structure": "a calculated one from the Open Quantum Materials Database"}, "ground_state": {"method": "r²SCAN", "program": "dft", "energy_above_hull_meV_per_atom": 72, "magnetic_order": "none"}, "notes_on_the_results": {"notes": ["The holes are so heavy that they may hop rather than move in bands, which the calculation assumes.", "HSE06's levels were calculated at every k-point. A rough fit to them, from r²SCAN's bands, served only to choose the first of those k-points.", "The bands have a gap of 3.95 eV, against a gap of 2.92 eV in r²SCAN with spin–orbit coupling.", "Within 0.3 eV of their top, the valence bands have maxima at Γ (one valley), at the zone-boundary point k = (0, 0, 0.5) (one valley), at the zone-boundary point k = (0, 0.5, 0.5) (one valley, 0.05 eV lower), at the zone-boundary point k = (0, 0, 0.5) (one valley, shared by 2 bands, 0.12 eV lower) and further off at other points. Here k is in the reciprocal axes of the conventional cell. Valleys with a barrier of under 15 meV between them count as one. Where two bands cross, the interpolation can make the crossing look like a valley.", "The sums count the calculated bands' states within 1.2 eV of the band edges, with BoltzTraP2's limit on the Fermi function's argument (fd._FD_XMAX) set to 60. For the second set, our script finds the mean squared velocity at each energy in bins of 0.005 meV, on up to eight randomly shifted k-meshes.", "BoltzTraP2 interpolated the bands from 252 k-points that symmetry leaves distinct, and misses further points near the edges by about 1 meV. The crystal's lattice planes lie up to 8.4 Å apart, so each k-point near a band edge was put on a line of 12 across the zone, at right angles to those planes. As a check, the sums were repeated with lines of half as many, and with a Fourier series that is smoother from one line to the next, each time with other random shifts. That changes the given tables of Seebeck coefficients and conductivities by 2% or less, with a coefficient's size taken as at least 86 μV/K and at most 500.", "The highest power factor is sought among the dopings of 10¹⁷ to 10²¹ per cm³ that give the coefficient the carriers' own sign, and leave the Fermi level within 0.5 eV of the gap. At 300, 600 and 900 K it is still rising at one of those limits.", "The remaining notes are on the crystal's structure and ground state.", "Another structure of this formula, one from OQMD in space group R-3m, lies 13 meV per atom below the crystal."]}, "run_times": {"this_property": ["r²SCAN+SOC single point with band energies, 4 runs (16 atoms, 24 k-points): from 15 s (bands at 5 k-points) to 63 s (bands at 75 k-points) on 16 vCPUs (Intel Xeon), summing to 2.3 min.", "Gaussian-process model of a hybrid's correction to the bands, 4 runs: 1 to 2 s each on 4 vCPUs (AMD EPYC), summing to 6 s.", "HSE06+SOC single point with band energies, 3 runs (16 atoms, 12 k-points, light settings): from 61 s (bands at 12 k-points) to 3.3 min (bands at 18 k-points) on 16 vCPUs, summing to 6.9 min.", "HSE06+SOC single point with band energies, 3 runs (16 atoms, 12 k-points, light settings): from 15 min to 19 min (both of those: bands at 87 k-points) on 16 vCPUs (Intel Xeon), summing to 51 min.", "BoltzTraP2, band interpolation and Boltzmann transport, 3 runs (16 atoms, 20 bands): from 21 s to 24 s (both of those: 252 irreducible k-points) on 4 vCPUs (AMD EPYC), summing to 69 s.", "BoltzTraP2, band interpolation and search for valleys (16 atoms, 20 bands, 78 irreducible k-points): 2 s on 4 vCPUs (AMD EPYC).", "Together these used 16 vCPU-hours."]}}